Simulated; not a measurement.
{"subject": "Diffusion of Nb along the Σ5 (210)[001] symmetric tilt boundary of Mo (bcc)", "series": ["Solutes and the host's own atoms diffusing along the Σ5 (210)[001] symmetric tilt boundary of Mo (bcc), in which the moving element changes", "Diffusion of Nb along grain boundaries of Mo (bcc), in which the boundary changes", "Diffusion of Nb along the Σ5 (210)[001] symmetric tilt boundary of metals, in which the host changes"], "method": "Plane-wave PAW r²SCAN, at a cutoff of 450 eV, with no spin–orbit coupling, zero-point energy, tunnelling or entropy. The periodic cell has 146 sites and one defect, 7.0 Å from its images. Its size is fixed, as are the atoms at its second boundary, 13.1 Å away. The perfect crystal's cell has 128 sites, and meshes that are about as dense. A learned potential proposed the defect's forms and the hops between them, some of several atoms at once, within about 4.5 Å of the boundary. An optimiser of ours then relaxed on r²SCAN's forces the forms that might be lowest, and the forms and saddles of the lowest routes, aiming at 0.03 eV/Å, on 4 k-points and with a Gaussian smearing of 0.25 eV. Those runs had no spin. It passed by those of the host's hops that the potential, corrected by the case's DFT results, put about 0.3 eV or more under their route's top. For some lesser hop it found only a path that stays under the route's top, and no saddle. Hops in which atoms pass from site to site in a ring round the cell were left out. Each relaxed hop was traced from end to end, in steps that move no atom by more than about 1 Å, so a short one may have no points but its ends and its top. No frequencies were calculated. Each energy is a single point on 24 k-points, with a search for lower electronic states, extrapolated from a smearing of 0.15 eV. There the program solves a few k-points and interpolates to the rest, and the search's trials take a coarser mesh. The other methods are such single points on r²SCAN's deciding structures, on 24 k-points, scaled to their own volume of Mo: PBEsol (300 eV, lengths × 0.9932) and RPBE (300 eV, lengths × 1.008). Lengths, charges and moments are r²SCAN's. A route is a chain of hops that carries Nb on without end, at least partly along the named direction, and its migration barrier is its highest point over that defect's lowest form. A guest and its vacancy or extra atom travel together, within about half the cell's width, so routes on which they part are left out. Each activation energy counts from the lowest state in its own cell, so where the boundary binds the mover it can have a higher one than the crystal and still carry more. An activation energy adds the cost of forming that defect from the lowest state of Nb in the same cell, with the host's atoms taken from or given to the perfect crystal.", "known_errors": "In random cases without a gap, a second search, twice as hard and on another potential, changed the easiest direction's value by 0.03 eV on average (2% of the mean value), and by over 0.1 eV in 4 of 32, and the other direction's by 0.02 eV on average (1% of the mean value), and by over 0.1 eV in 3 of 32. In tests, mostly of metals' grain boundaries, a new search in a cell of about twice the area changed the easiest direction's value by 0.15 eV on average (8% of the mean value), and by over 0.1 eV in 7 of 12, and the other direction's by 0.13 eV on average (6% of the mean value), and by over 0.1 eV in 3 of 11. One ordered boundary or interface at 0 K isn't a real one, which is more disordered and has many routes.", "lab_check": "This sort missed its lab check, of activation energies in metals. Differences between guests in one metal were off by 0.41 eV, or 148% of their measured size. Differences between metals' self-diffusion were off by 0.50 eV, or 54% of their measured size. Most guests' measurements are of the triple product, which includes segregation, and were compared with the route's top over the guest in the perfect crystal. The median of three of our higher-energy boundaries stood for a polycrystal. Each was taken in its easiest direction, though a real polycrystal needs the harder ones too.", "clean_boundary": {"method": "r²SCAN", "crystal": "bcc", "sigma": 5, "disorientation_deg": 36.87, "energy_J_m2": 2.16, "excess_volume_A": 0.24, "work_of_separation_J_m2": 4.6, "roomiest_hole_radius_A": 2.07, "roomiest_hole_radius_in_the_bulk_A": 1.76, "repeat_in_coincidence_cells": 4, "found_by": "A search of 8,089 trials on interatomic potentials, ranked by the learned PET-MAD, varied the grains' slide, the boundary's number of atoms and its repeat, at the crystal's composition. r²SCAN relaxed the lowest candidates, and this is the lowest of those that ended soundly, or the simplest that ties with it. Another form lies within 3% of its energy."}, "doubts": ["Some of these results are doubtful; see the notes after them."], "in_the_perfect_crystal": [{"defect": "Nb on a site", "searched": {"PET-MAD": {"starts": 5, "forms": 1}, "r²SCAN": {"forms": 1}}, "forms": [{"form": "A", "Nb": {"neighbours_A": {"Mo": [2.75, 2.75, 2.75, 2.75, 2.75, 2.75, 2.75, 2.75, 3.16, 3.16, 3.16, 3.16, 3.16, 3.16]}, "next_atom_beyond_those_A": 4.46, "Voronoi_volume_A3": 15.9, "from_the_nearest_Mo_site_A": 0.0, "Bader_charge_e": 0.69}, "over_the_lowest_form_eV": {"r²SCAN": 0.0}}], "lowest_form_over_the_lowest_state_of_Nb_here_eV": {"r²SCAN": 0.0, "PBEsol": 0.0, "RPBE": 0.0}}, {"defect": "Nb in place of Mo, with one Mo vacancy", "searched": {"PET-MAD": {"starts": 25, "forms": 5, "paths": 16}, "r²SCAN": {"forms": 5, "paths": 3, "further_tops_looked_at": 1}}, "forms": [{"form": "A", "Nb": {"neighbours_A": {"Mo": [2.74, 2.74, 2.74, 2.74, 2.75, 2.75, 2.75, 2.75, 3.16, 3.16, 3.16, 3.16, 3.19, 3.19]}, "next_atom_beyond_those_A": 4.46, "Voronoi_volume_A3": 15.9, "from_the_nearest_Mo_site_A": 0.0, "Bader_charge_e": 0.67}, "emptiest_Mo_site_before_it_was_emptied": {"neighbours_A": {"Mo": [2.73, 2.73, 2.73, 2.73, 2.73, 2.73, 2.73, 2.73, 3.15, 3.15, 3.15, 3.15, 3.15, 3.15]}, "next_atom_beyond_those_A": 4.46, "Voronoi_volume_A3": 15.6}, "nearest_atom_to_that_site_now_A": 2.71, "Nb_to_that_A": 6.3, "over_the_lowest_form_eV": {"r²SCAN": 0.0}}, {"form": "B", "Nb": {"neighbours_A": {"Mo": [2.74, 2.75, 2.75, 2.75, 2.75, 2.75, 2.75, 2.77, 3.16, 3.16, 3.16, 3.16, 3.16, 3.17]}, "next_atom_beyond_those_A": 4.46, "Voronoi_volume_A3": 16.0, "from_the_nearest_Mo_site_A": 0.0, "Bader_charge_e": 0.69}, "emptiest_Mo_site_before_it_was_emptied": {"neighbours_A": {"Mo": [2.73, 2.73, 2.73, 2.73, 2.73, 2.73, 2.73, 2.73, 3.15, 3.15, 3.15, 3.15, 3.15, 3.15]}, "next_atom_beyond_those_A": 4.46, "Voronoi_volume_A3": 15.6}, "nearest_atom_to_that_site_now_A": 2.7, "Nb_to_that_A": 5.22, "over_the_lowest_form_eV": {"r²SCAN": 0.01}}, {"form": "C", "Nb": {"neighbours_A": {"Mo": [2.75, 2.75, 2.75, 2.75, 2.75, 2.75, 2.75, 2.75, 3.15, 3.15, 3.15, 3.15, 3.17, 3.17]}, "next_atom_beyond_those_A": 4.45, "Voronoi_volume_A3": 15.9, "from_the_nearest_Mo_site_A": 0.01, "Bader_charge_e": 0.69}, "emptiest_Mo_site_before_it_was_emptied": {"neighbours_A": {"Mo": [2.73, 2.73, 2.73, 2.73, 2.73, 2.73, 2.73, 2.73, 3.15, 3.15, 3.15, 3.15, 3.15, 3.15]}, "next_atom_beyond_those_A": 4.46, "Voronoi_volume_A3": 15.6}, "nearest_atom_to_that_site_now_A": 2.7, "Nb_to_that_A": 4.44, "over_the_lowest_form_eV": {"r²SCAN": 0.02}}, {"form": "D", "Nb": {"neighbours_A": {"Mo": [2.72, 2.72, 2.72, 2.76, 2.77, 2.77, 2.82, 3.11, 3.11, 3.11, 3.2, 3.2, 3.2]}, "next_atom_beyond_those_A": 4.36, "Voronoi_volume_A3": 17.7, "from_the_nearest_Mo_site_A": 0.09, "Bader_charge_e": 0.72}, "emptiest_Mo_site_before_it_was_emptied": {"neighbours_A": {"Mo": [2.73, 2.73, 2.73, 2.73, 2.73, 2.73, 2.73, 2.73, 3.15, 3.15, 3.15, 3.15, 3.15, 3.15]}, "next_atom_beyond_those_A": 4.46, "Voronoi_volume_A3": 15.6}, "nearest_atom_to_that_site_now_A": 2.64, "Nb_to_that_A": 2.64, "over_the_lowest_form_eV": {"r²SCAN": 0.03}}], "lowest_form_over_the_lowest_state_of_Nb_here_eV": {"r²SCAN": 3.05, "PBEsol": 2.96, "RPBE": 2.75}, "main_hops": [{"hop": 1, "between_forms": ["D", "D"], "atoms_that_move_A": [["Nb", 2.55]], "Nb_at_the_top": {"neighbours_A": {"Mo": [2.69, 2.69, 2.69, 2.7, 2.7, 2.7]}, "next_atom_beyond_those_A": 3.38, "Voronoi_volume_A3": 19.8, "Bader_charge_e": 0.71}, "top_over_its_two_ends_eV": {"r²SCAN": [1.14, 1.14]}, "top_over_the_lowest_form_eV": {"r²SCAN": 1.17}}, {"hop": 2, "between_forms": ["D", "C"], "atoms_that_move_A": [["Mo", 2.68]], "Mo_at_the_top": {"neighbours_A": {"Mo": [2.65, 2.66, 2.66, 2.7, 2.71, 2.71]}, "next_atom_beyond_those_A": 3.19, "Voronoi_volume_A3": 19.3, "Bader_charge_e": 0.1}, "top_over_its_two_ends_eV": {"r²SCAN": [1.36, 1.37]}, "top_over_the_lowest_form_eV": {"r²SCAN": 1.39}}], "lowest_route_in_any_direction": {"hops_in_a_repeat": 7, "repeat_A": 2.74, "highest_hop": 2, "migration_barrier_eV": {"r²SCAN": 1.39, "PBEsol": 1.29, "RPBE": 1.23}}}, {"defect": "Nb as an interstitial, or on a site beside an interstitial Mo atom", "not_calculated": "The learned potential put this defect's forms, and any routes that it found, over 1 eV above another's."}], "at_the_boundary": [{"defect": "Nb on a site", "searched": {"PET-MAD": {"starts": 43, "forms": 27}, "r²SCAN": {"forms": 4}}, "forms": [{"form": "A", "Nb": {"height_A": 1.36, "neighbours_A": {"Mo": [2.74, 2.8, 2.82, 2.83, 2.9, 2.96, 3.05, 3.11, 3.16, 3.23, 3.27, 3.28, 3.3, 3.3, 3.36]}, "next_atom_beyond_those_A": 4.32, "Voronoi_volume_A3": 18.5, "from_the_nearest_Mo_site_A": 0.05, "Bader_charge_e": 0.75}, "over_the_lowest_form_eV": {"r²SCAN": 0.0}}, {"form": "B", "Nb": {"height_A": 1.42, "neighbours_A": {"Mo": [2.74, 2.74, 2.76, 2.79, 2.82, 2.89, 2.92, 3.18, 3.21, 3.26, 3.28, 3.29, 3.3, 3.32]}, "next_atom_beyond_those_A": 3.57, "Voronoi_volume_A3": 18.0, "from_the_nearest_Mo_site_A": 0.09, "Bader_charge_e": 0.77}, "over_the_lowest_form_eV": {"r²SCAN": 0.03}}], "lowest_form_over_the_lowest_state_of_Nb_here_eV": {"r²SCAN": 0.0, "PBEsol": 0.0, "RPBE": 0.0}}, {"defect": "Nb in place of Mo, with one Mo vacancy", "searched": {"PET-MAD": {"starts": 329, "forms": 375, "paths": 463}, "r²SCAN": {"forms": 48, "paths": 15, "further_tops_looked_at": 8}}, "forms": [{"form": "A", "Nb": {"height_A": 1.26, "neighbours_A": {"Mo": [2.74, 2.81, 2.81, 2.84, 2.97, 3.01, 3.11, 3.16, 3.16, 3.17, 3.21, 3.29, 3.31, 3.38, 3.38]}, "next_atom_beyond_those_A": 3.94, "Voronoi_volume_A3": 18.8, "from_the_nearest_Mo_site_A": 0.3, "Bader_charge_e": 0.78}, "emptiest_Mo_site_before_it_was_emptied": {"height_A": 0.29, "neighbours_A": {"Mo": [2.51, 2.57, 2.59, 2.64, 2.72, 2.76, 2.78, 2.94, 3.03]}, "next_atom_beyond_those_A": 3.26, "Voronoi_volume_A3": 15.8}, "nearest_atom_to_that_site_now_A": 1.68, "Nb_to_that_A": 2.5, "host_atoms_well_off_their_sites": 2, "over_the_lowest_form_eV": {"r²SCAN": 0.0}}, {"form": "B", "Nb": {"height_A": 1.24, "neighbours_A": {"Mo": [2.78, 2.81, 2.81, 2.82, 2.99, 2.99, 3.17, 3.17, 3.17, 3.18, 3.19, 3.22, 3.29, 3.37, 3.38]}, "next_atom_beyond_those_A": 3.94, "Voronoi_volume_A3": 18.8, "from_the_nearest_Mo_site_A": 0.18, "Bader_charge_e": 0.78}, "emptiest_Mo_site_before_it_was_emptied": {"height_A": 0.29, "neighbours_A": {"Mo": [2.51, 2.57, 2.59, 2.64, 2.72, 2.76, 2.78, 2.94, 3.03]}, "next_atom_beyond_those_A": 3.26, "Voronoi_volume_A3": 15.8}, "nearest_atom_to_that_site_now_A": 1.44, "Nb_to_that_A": 6.67, "host_atoms_well_off_their_sites": 1, "over_the_lowest_form_eV": {"r²SCAN": 0.03}}, {"form": "C", "Nb": {"height_A": 1.36, "neighbours_A": {"Mo": [2.7, 2.72, 2.78, 2.79, 2.88, 2.95, 3.1, 3.22, 3.25, 3.27, 3.28, 3.31, 3.31, 3.38]}, "next_atom_beyond_those_A": 3.77, "Voronoi_volume_A3": 18.7, "from_the_nearest_Mo_site_A": 0.23, "Bader_charge_e": 0.73}, "emptiest_Mo_site_before_it_was_emptied": {"height_A": 2.48, "neighbours_A": {"Mo": [2.62, 2.63, 2.64, 2.64, 2.72, 2.72, 2.79, 2.8, 3.05, 3.08, 3.1, 3.13, 3.18]}, "next_atom_beyond_those_A": 4.33, "Voronoi_volume_A3": 15.2}, "nearest_atom_to_that_site_now_A": 1.59, "Nb_to_that_A": 2.69, "host_atoms_well_off_their_sites": 1, "over_the_lowest_form_eV": {"r²SCAN": 1.38}}, {"form": "D", "Nb": {"height_A": 0.08, "neighbours_A": {"Mo": [2.59, 2.64, 2.66, 2.67, 2.75, 2.84, 2.98, 3.19, 3.21]}, "next_atom_beyond_those_A": 3.49, "Voronoi_volume_A3": 18.4, "from_the_nearest_Mo_site_A": 0.93, "Bader_charge_e": 0.58}, "emptiest_Mo_site_before_it_was_emptied": {"height_A": 1.04, "neighbours_A": {"Mo": [2.57, 2.63, 2.65, 2.65, 2.69, 2.79, 2.83, 3.03, 3.06, 3.11, 3.13, 3.17, 3.32]}, "next_atom_beyond_those_A": 4.13, "Voronoi_volume_A3": 15.8}, "nearest_atom_to_that_site_now_A": 2.15, "Nb_to_that_A": 2.15, "over_the_lowest_form_eV": {"r²SCAN": 1.62}}, {"form": "E", "Nb": {"height_A": 2.39, "neighbours_A": {"Mo": [2.61, 2.66, 2.71, 2.75, 2.78, 2.79, 2.85, 3.03, 3.06, 3.17, 3.23, 3.27]}, "next_atom_beyond_those_A": 4.24, "Voronoi_volume_A3": 18.0, "from_the_nearest_Mo_site_A": 0.16, "Bader_charge_e": 0.64}, "emptiest_Mo_site_before_it_was_emptied": {"height_A": 1.51, "neighbours_A": {"Mo": [2.69, 2.69, 2.76, 2.76, 2.79, 2.8, 2.83]}, "next_atom_beyond_those_A": 3.17, "Voronoi_volume_A3": 17.5}, "nearest_atom_to_that_site_now_A": 2.61, "Nb_to_that_A": 2.65, "over_the_lowest_form_eV": {"r²SCAN": 2.61}}], "lowest_form_over_the_lowest_state_of_Nb_here_eV": {"r²SCAN": 0.56, "PBEsol": 0.5, "RPBE": 0.43}, "main_hops": [{"hop": 1, "between_forms": ["D", "D"], "atoms_that_move_A": [["Mo", 2.45], ["Nb", 1.28], ["Mo", 1.23], ["Mo", 1.23], ["Mo", 1.16], ["Mo", 1.16]], "Nb_at_the_top": {"height_A": 0.19, "neighbours_A": {"Mo": [2.57, 2.62, 2.62, 2.66, 2.66, 2.83, 2.91, 2.97, 3.21]}, "next_atom_beyond_those_A": 3.24, "Voronoi_volume_A3": 17.0, "Bader_charge_e": 0.53}, "top_over_its_two_ends_eV": {"r²SCAN": [1.21, 1.21]}, "top_over_the_lowest_form_eV": {"r²SCAN": 2.83}}, {"hop": 2, "between_forms": ["E", "C"], "atoms_that_move_A": [["Nb", 2.54], ["Mo", 1.25]], "Nb_at_the_top": {"height_A": 1.96, "neighbours_A": {"Mo": [2.57, 2.68, 2.73, 2.81, 2.87, 2.92, 3.14, 3.16]}, "next_atom_beyond_those_A": 3.33, "Voronoi_volume_A3": 20.6, "Bader_charge_e": 0.65}, "top_over_its_two_ends_eV": {"r²SCAN": [0.49, 1.71]}, "top_over_the_lowest_form_eV": {"r²SCAN": 3.1}}], "lowest_route_along_[001]": {"hops_in_a_repeat": 42, "repeat_A": {"[001]": 12.6, "[1-20]": 0.0}, "highest_hop": 1, "migration_barrier_eV": {"r²SCAN": 2.83, "PBEsol": 2.82, "RPBE": 2.69}}, "lowest_route_along_[1-20]": {"highest_hop": 2, "migration_barrier_eV": {"r²SCAN": 3.1, "PBEsol": 3.19, "RPBE": 2.94}}}, {"defect": "Nb as an interstitial, or on a site beside an interstitial Mo atom", "searched": {"PET-MAD": {"starts": 344, "forms": 179, "paths": 1538}, "r²SCAN": {"forms": 25, "paths": 11, "further_tops_looked_at": 15}}, "forms": [{"form": "A", "Nb": {"height_A": 1.4, "neighbours_A": {"Mo": [2.68, 2.74, 2.8, 2.84, 2.85, 2.9, 3.02, 3.18, 3.3, 3.3, 3.34, 3.36, 3.36, 3.39, 3.42, 3.42]}, "next_atom_beyond_those_A": 4.25, "Voronoi_volume_A3": 18.4, "from_the_nearest_Mo_site_A": 0.09, "Bader_charge_e": 0.78}, "Mo_atom_farthest_off_a_site": {"height_A": 0.15, "neighbours_A": {"Mo": [2.3, 2.4, 2.54, 2.62, 2.76, 2.76]}, "next_atom_beyond_those_A": 3.0, "Voronoi_volume_A3": 15.6, "from_the_nearest_Mo_site_A": 1.7}, "Nb_to_that_A": 3.34, "host_atoms_well_off_their_sites": 1, "over_the_lowest_form_eV": {"r²SCAN": 0.0}}, {"form": "B", "Nb": {"height_A": 1.39, "neighbours_A": {"Mo": [2.69, 2.75, 2.81, 2.85, 2.87, 2.9, 3.02, 3.17, 3.31, 3.31, 3.32, 3.35, 3.36, 3.38, 3.38, 3.42]}, "next_atom_beyond_those_A": 4.29, "Voronoi_volume_A3": 18.5, "from_the_nearest_Mo_site_A": 0.05, "Bader_charge_e": 0.78}, "Mo_atom_farthest_off_a_site": {"height_A": 0.15, "neighbours_A": {"Mo": [2.3, 2.4, 2.54, 2.62, 2.76, 2.77]}, "next_atom_beyond_those_A": 3.0, "Voronoi_volume_A3": 15.6, "from_the_nearest_Mo_site_A": 1.66}, "Nb_to_that_A": 3.32, "host_atoms_well_off_their_sites": 1, "over_the_lowest_form_eV": {"r²SCAN": 0.03}}, {"form": "C", "Nb": {"height_A": 1.4, "neighbours_A": {"Mo": [2.7, 2.75, 2.8, 2.83, 2.86, 2.9, 3.02, 3.16, 3.2, 3.31, 3.32, 3.37, 3.38, 3.38]}, "next_atom_beyond_those_A": 3.44, "Voronoi_volume_A3": 18.5, "from_the_nearest_Mo_site_A": 0.13, "Bader_charge_e": 0.78}, "Mo_atom_farthest_off_a_site": {"height_A": 0.14, "neighbours_A": {"Mo": [2.3, 2.44, 2.5, 2.61, 2.76, 2.77]}, "next_atom_beyond_those_A": 3.03, "Voronoi_volume_A3": 15.6, "from_the_nearest_Mo_site_A": 1.64}, "Nb_to_that_A": 3.61, "host_atoms_well_off_their_sites": 1, "over_the_lowest_form_eV": {"r²SCAN": 0.06}}, {"form": "D", "Nb": {"height_A": 1.03, "neighbours_A": {"Mo": [2.69, 2.73, 2.73, 2.73, 2.79, 2.79, 2.79, 3.0, 3.13, 3.15, 3.16, 3.17, 3.23, 3.39]}, "next_atom_beyond_those_A": 4.24, "Voronoi_volume_A3": 16.7, "from_the_nearest_Mo_site_A": 0.17, "Bader_charge_e": 0.66}, "Mo_atom_farthest_off_a_site": {"height_A": 0.16, "neighbours_A": {"Mo": [2.3, 2.4, 2.54, 2.62, 2.76, 2.77]}, "next_atom_beyond_those_A": 3.0, "Voronoi_volume_A3": 15.6, "from_the_nearest_Mo_site_A": 1.71}, "Nb_to_that_A": 3.13, "host_atoms_well_off_their_sites": 1, "over_the_lowest_form_eV": {"r²SCAN": 0.41}}, {"form": "E", "Nb": {"height_A": 0.05, "neighbours_A": {"Mo": [2.29, 2.53, 2.53, 2.63, 2.82, 2.83]}, "next_atom_beyond_those_A": 3.07, "Voronoi_volume_A3": 16.1, "from_the_nearest_Mo_site_A": 1.57, "Bader_charge_e": 0.44}, "over_the_lowest_form_eV": {"r²SCAN": 0.86}}, {"form": "F", "Nb": {"height_A": 0.01, "neighbours_A": {"Mo": [2.3, 2.52, 2.58, 2.61, 2.82, 2.86]}, "next_atom_beyond_those_A": 3.09, "Voronoi_volume_A3": 16.2, "from_the_nearest_Mo_site_A": 1.51, "Bader_charge_e": 0.47}, "host_atoms_well_off_their_sites": 1, "over_the_lowest_form_eV": {"r²SCAN": 0.91}}, {"form": "G", "Nb": {"height_A": 0.12, "neighbours_A": {"Mo": [2.25, 2.61, 2.62, 2.65, 2.65]}, "next_atom_beyond_those_A": 3.03, "Voronoi_volume_A3": 16.3, "from_the_nearest_Mo_site_A": 1.4, "Bader_charge_e": 0.4}, "host_atoms_well_off_their_sites": 1, "over_the_lowest_form_eV": {"r²SCAN": 0.91}}], "lowest_form_over_the_lowest_state_of_Nb_here_eV": {"r²SCAN": 2.02, "PBEsol": 2.02, "RPBE": 1.89}, "main_hops": [{"hop": 1, "between_forms": ["F", "one that isn't listed"], "atoms_that_move_A": [["Nb", 1.61], ["Mo", 0.85], ["Mo", 0.83]], "Nb_at_the_top": {"height_A": 0.0, "neighbours_A": {"Mo": [2.35, 2.35, 2.62, 2.63, 2.8, 2.82, 2.92, 2.92, 3.0, 3.0]}, "next_atom_beyond_those_A": 3.7, "Voronoi_volume_A3": 15.1, "Bader_charge_e": 0.3}, "top_over_the_lowest_form_eV": {"r²SCAN": 1.24}}, {"hop": 2, "between_forms": ["E", "G"], "atoms_that_move_A": [["Nb", 1.63]], "Nb_at_the_top": {"height_A": 0.01, "neighbours_A": {"Mo": [2.34, 2.35, 2.62, 2.64, 2.82, 2.82, 2.92, 2.92, 3.0, 3.01]}, "next_atom_beyond_those_A": 3.69, "Voronoi_volume_A3": 15.1, "Bader_charge_e": 0.3}, "top_over_its_two_ends_eV": {"r²SCAN": [0.39, 0.33]}, "top_over_the_lowest_form_eV": {"r²SCAN": 1.24}}, {"hop": 3, "between_forms": ["one that isn't listed", "one that isn't listed"], "atoms_that_move_A": [["Mo", 1.9], ["Nb", 1.7], ["Mo", 1.55], ["Mo", 1.12]], "Nb_at_the_top": {"height_A": 0.9, "neighbours_A": {"Mo": [2.47, 2.5, 2.62, 2.67, 2.68, 2.83, 2.87]}, "next_atom_beyond_those_A": 3.18, "Voronoi_volume_A3": 16.5, "Bader_charge_e": 0.5}, "top_over_the_lowest_form_eV": {"r²SCAN": 2.29}}, {"hop": 4, "between_forms": ["F", "D"], "atoms_that_move_A": [["Nb", 3.09], ["Mo", 2.8], ["Mo", 2.2], ["Mo", 1.04]], "Nb_at_the_top": {"height_A": 0.69, "neighbours_A": {"Mo": [2.37, 2.53, 2.57, 2.65, 2.75, 3.0]}, "next_atom_beyond_those_A": 3.07, "Voronoi_volume_A3": 16.1, "Bader_charge_e": 0.5}, "top_over_its_two_ends_eV": {"r²SCAN": [1.53, 2.02]}, "top_over_the_lowest_form_eV": {"r²SCAN": 2.43}}], "lowest_route_along_[001]": {"highest_hop": 2, "migration_barrier_eV": {"r²SCAN": 1.24, "PBEsol": 1.26, "RPBE": 1.21}}, "lowest_route_along_[1-20]": {"hops_in_a_repeat": 16, "repeat_A": {"[001]": 0.0, "[1-20]": 7.05}, "highest_hop": 4, "migration_barrier_eV": {"r²SCAN": 2.43, "PBEsol": 2.32, "RPBE": 2.25}}}], "result": {"in the perfect crystal": {"carried_in_r²SCAN_by": "Nb in place of Mo, with one Mo vacancy", "activation_energy_eV": {"r²SCAN": 4.44, "PBEsol": 4.26, "RPBE": 3.98}}, "along [001]": {"carried_in_r²SCAN_by": "Nb as an interstitial, or on a site beside an interstitial Mo atom", "activation_energy_eV": {"r²SCAN": 3.26, "PBEsol": 3.28, "RPBE": 3.1}}, "along [1-20]": {"carried_in_r²SCAN_by": "Nb in place of Mo, with one Mo vacancy", "activation_energy_eV": {"r²SCAN": 3.66, "PBEsol": 3.69, "RPBE": 3.37}}, "segregation_energy_eV_negative_if_bound": {"r²SCAN": -0.23, "PBEsol": -0.21, "RPBE": -0.2}, "easiest_top_over_the_lowest_state_in_the_perfect_crystal_eV": {"r²SCAN": 3.03, "PBEsol": 3.07, "RPBE": 2.9}, "easiest_direction_less_the_perfect_crystal_eV": {"r²SCAN": -1.18, "PBEsol": -0.98, "RPBE": -0.88}, "agreement": "The methods agree on the sign. In r²SCAN, PBEsol and RPBE the activation energy is lower along the boundary. They span 0.30 eV, or 25% of the largest.", "with_the_segregation_energy_counted": {"about": "That difference plus the segregation energy is the change in the activation energy of the flux of Nb, while it's dilute and in equilibrium with the perfect crystal. A strongly bound one soon fills its sites, and then gains less.", "easiest_direction_less_the_perfect_crystal_eV": {"r²SCAN": -1.41, "PBEsol": -1.18, "RPBE": -1.08}, "agreement": "The methods agree on the sign. In r²SCAN, PBEsol and RPBE that flux has a lower activation energy along the boundary. They span 0.33 eV, or 23% of the largest."}, "log10_rates": {"about": "The common logarithm of (kT/h) exp(−E/kT), per second, with that activation energy as E. The prefactor is assumed, and entropies and correlation are left out, so it may be off by a few powers of ten.", "at_100_C": {"easiest direction": {"r²SCAN": -31.1, "PBEsol": -31.4, "RPBE": -29.0, "spread": 2.4}, "perfect crystal": {"r²SCAN": -47.1, "PBEsol": -44.6, "RPBE": -40.9, "spread": 6.2}}, "at_400_C": {"easiest direction": {"r²SCAN": -11.3, "PBEsol": -11.4, "RPBE": -10.1, "spread": 1.3}, "perfect crystal": {"r²SCAN": -20.1, "PBEsol": -18.7, "RPBE": -16.7, "spread": 3.4}}}}, "structures": {"of": "Nb as an interstitial, or on a site beside an interstitial Mo atom, at the boundary, relaxed in r²SCAN", "cell_A": [[12.6031, 0.0, 0.0], [0.0, 7.0453, 0.0], [0.0, 0.0, 26.1918]], "boundary_at_z_A": 13.1, "symbols": "Mo Mo Mo Mo Mo Mo Mo Mo Mo Mo Mo Mo Mo Mo Mo Mo Mo Mo Mo Mo Mo Mo Mo Mo Mo Mo Mo Mo Mo Mo Mo Mo Mo Mo Mo Mo Mo Mo Mo Mo Mo Mo Mo Mo Mo Mo Mo Mo Mo Mo Mo Mo Mo Mo Mo Mo Mo Mo Mo Mo Mo Mo Mo Mo Mo Mo Mo Mo Mo Mo Mo Mo Mo Mo Mo Mo Mo Mo Mo Mo Mo Mo Mo Mo Mo Mo Mo Mo Mo Mo Mo Mo Mo Mo Mo Mo Mo Mo Mo Mo Mo Mo Mo Mo Mo Mo Mo Mo Mo Mo Mo Mo Mo Mo Mo Mo Mo Mo Mo Mo Mo Mo Mo Mo Mo Mo Mo Mo Mo Mo Mo Mo Mo Mo Mo Mo Mo Mo Mo Mo Mo Mo Mo Mo Mo Mo Nb", "lowest_form_A": [[9.45, 1.68, 0.0], [4.4, 1.76, 0.13], [6.96, 1.77, 0.29], [11.81, 4.15, 1.01], [2.4, 4.18, 1.03], [8.64, 4.18, 1.04], [5.54, 4.22, 1.05], [0.78, 6.44, 1.41], [10.29, 6.4, 1.43], [3.93, 6.38, 1.48], [7.13, 6.35, 1.51], [11.78, 6.35, 24.68], [2.38, 6.38, 24.72], [8.61, 6.4, 24.76], [5.52, 6.44, 24.79], [0.76, 4.22, 25.15], [10.26, 4.18, 25.15], [3.9, 4.18, 25.16], [7.09, 4.15, 25.18], [11.94, 1.77, 25.9], [1.9, 1.76, 26.06], [11.82, 1.41, 2.26], [2.44, 1.4, 2.35], [8.66, 1.38, 2.44], [5.54, 1.38, 2.47], [0.82, 3.5, 2.99], [10.24, 3.51, 3.02], [3.99, 3.52, 3.05], [7.1, 3.52, 3.08], [11.84, 5.65, 3.63], [2.39, 5.65, 3.66], [8.69, 5.64, 3.71], [5.54, 5.64, 3.73], [0.81, 0.67, 4.36], [10.26, 0.67, 4.39], [3.97, 0.68, 4.41], [7.12, 0.68, 4.46], [11.83, 2.81, 5.07], [2.4, 2.81, 5.08], [8.69, 2.81, 5.16], [5.55, 2.82, 5.17], [0.81, 4.9, 5.74], [10.26, 4.92, 5.79], [3.98, 4.92, 5.8], [7.12, 4.92, 5.85], [11.83, 7.02, 6.44], [2.4, -0.03, 6.46], [8.69, 7.02, 6.55], [5.55, -0.02, 6.56], [0.81, 2.07, 7.14], [10.25, 2.09, 7.2], [3.99, 2.09, 7.21], [7.12, 2.09, 7.27], [11.83, 4.19, 7.84], [2.4, 4.18, 7.84], [8.69, 4.2, 7.94], [5.56, 4.19, 7.96], [0.82, 6.26, 8.46], [10.25, 6.32, 8.62], [4.0, 6.31, 8.61], [7.12, 6.33, 8.68], [11.8, 1.38, 9.21], [2.46, 1.37, 9.2], [8.68, 1.37, 9.39], [5.55, 1.35, 9.42], [0.81, 3.46, 9.88], [10.28, 3.47, 10.02], [3.95, 3.47, 10.02], [7.12, 3.51, 10.06], [11.84, 5.59, 10.56], [2.43, 5.56, 10.55], [8.74, 5.61, 10.75], [5.51, 5.6, 10.8], [0.89, 0.64, 10.97], [3.98, 0.61, 11.65], [0.61, 0.36, 13.24], [7.09, 0.61, 11.68], [11.85, 2.76, 12.05], [2.36, 2.72, 12.05], [8.69, 2.91, 12.08], [5.5, 2.9, 12.08], [0.77, 4.89, 12.53], [10.85, 5.28, 13.1], [3.21, 5.38, 13.1], [8.32, 5.36, 13.29], [5.71, 5.35, 13.37], [0.77, 2.93, 14.24], [10.16, 2.95, 14.17], [3.96, 2.95, 14.16], [7.06, 2.9, 14.15], [11.5, 0.76, 14.88], [2.54, 0.75, 14.85], [8.58, 0.72, 14.6], [5.51, 0.74, 14.61], [0.75, 5.66, 15.37], [10.11, 5.67, 15.57], [3.96, 5.69, 15.58], [7.05, 5.7, 15.62], [11.76, 3.6, 16.21], [2.36, 3.6, 16.21], [8.6, 3.56, 16.22], [5.5, 3.57, 16.22], [0.75, 1.42, 16.85], [10.16, 1.46, 16.93], [3.94, 1.46, 16.9], [7.05, 1.45, 16.88], [11.78, 6.39, 17.59], [2.33, 6.39, 17.59], [8.62, 6.39, 17.61], [5.49, 6.4, 17.61], [0.76, 4.27, 18.25], [10.2, 4.27, 18.31], [3.92, 4.27, 18.32], [7.05, 4.25, 18.34], [11.78, 2.15, 18.97], [2.34, 2.15, 18.97], [8.62, 2.15, 19.0], [5.48, 2.15, 19.0], [0.76, 0.03, 19.65], [10.2, 7.08, 19.69], [3.91, 0.04, 19.7], [7.05, 7.08, 19.73], [11.79, 4.97, 20.38], [2.34, 4.97, 20.39], [8.63, 4.96, 20.41], [5.48, 4.96, 20.42], [0.76, 2.86, 21.03], [10.21, 2.86, 21.06], [3.91, 2.86, 21.08], [7.06, 2.86, 21.12], [11.79, 0.72, 21.76], [2.34, 0.72, 21.77], [8.62, 0.71, 21.8], [5.49, 0.72, 21.82], [0.76, 5.67, 22.48], [10.21, 5.67, 22.5], [3.91, 5.68, 22.52], [7.06, 5.68, 22.56], [11.81, 3.54, 23.12], [2.32, 3.55, 23.14], [8.66, 3.54, 23.17], [5.48, 3.54, 23.18], [0.76, 1.39, 23.73], [10.24, 1.4, 23.76], [3.86, 1.42, 23.84], [7.07, 1.43, 23.93], [10.27, 0.63, 11.7]], "top_of_the_easiest_route_A": [[9.45, 1.68, 0.0], [4.4, 1.76, 0.13], [6.96, 1.77, 0.29], [11.81, 4.15, 1.01], [2.4, 4.18, 1.03], [8.64, 4.18, 1.04], [5.54, 4.22, 1.05], [0.78, 6.44, 1.41], [10.29, 6.4, 1.43], [3.93, 6.38, 1.48], [7.13, 6.35, 1.51], [11.78, 6.35, 24.68], [2.38, 6.38, 24.72], [8.61, 6.4, 24.76], [5.52, 6.44, 24.79], [0.76, 4.22, 25.15], [10.26, 4.18, 25.15], [3.9, 4.18, 25.16], [7.09, 4.15, 25.18], [11.94, 1.77, 25.9], [1.9, 1.76, 26.06], [11.81, 1.42, 2.26], [2.41, 1.41, 2.36], [8.64, 1.39, 2.43], [5.51, 1.39, 2.46], [0.79, 3.53, 3.02], [10.23, 3.52, 3.01], [3.95, 3.54, 3.05], [7.07, 3.53, 3.06], [11.81, 5.67, 3.64], [2.35, 5.67, 3.69], [8.66, 5.66, 3.68], [5.49, 5.66, 3.71], [0.77, 0.7, 4.38], [10.24, 0.69, 4.38], [3.9, 0.7, 4.43], [7.06, 0.7, 4.42], [11.8, 2.84, 5.08], [2.33, 2.84, 5.13], [8.64, 2.84, 5.11], [5.47, 2.84, 5.15], [0.76, 4.94, 5.79], [10.22, 4.94, 5.76], [3.89, 4.95, 5.82], [7.05, 4.95, 5.8], [11.8, 7.05, 6.47], [2.31, 0.0, 6.53], [8.63, 7.05, 6.47], [5.45, 0.01, 6.52], [0.76, 2.12, 7.21], [10.21, 2.12, 7.16], [3.88, 2.12, 7.25], [7.02, 2.13, 7.18], [11.78, 4.22, 7.88], [2.31, 4.22, 7.94], [8.61, 4.23, 7.84], [5.44, 4.23, 7.91], [0.73, 6.34, 8.63], [10.2, 6.33, 8.52], [3.86, 6.36, 8.64], [7.0, 6.36, 8.57], [11.78, 1.4, 9.26], [2.3, 1.38, 9.39], [8.54, 1.44, 9.19], [5.43, 1.41, 9.36], [0.72, 3.53, 10.02], [10.17, 3.56, 9.94], [3.89, 3.53, 10.04], [7.03, 3.53, 9.98], [11.71, 5.63, 10.67], [2.33, 5.63, 10.79], [8.53, 5.65, 10.53], [5.46, 5.66, 10.62], [0.74, 0.63, 11.54], [9.96, 0.74, 11.06], [3.85, 0.67, 11.64], [6.96, 0.69, 11.58], [11.75, 2.84, 11.98], [2.34, 2.89, 12.07], [8.62, 2.83, 12.02], [5.52, 2.93, 12.06], [-0.22, 5.05, 13.4], [2.31, 5.32, 13.37], [7.2, 5.32, 12.84], [4.76, 5.49, 13.12], [0.86, 2.83, 14.17], [10.32, 2.85, 14.2], [3.95, 2.92, 14.14], [7.12, 2.89, 14.13], [12.11, 0.74, 15.11], [2.51, 0.7, 14.62], [8.72, 0.63, 14.66], [5.61, 0.69, 14.56], [0.93, 5.66, 15.65], [10.35, 5.63, 15.5], [4.01, 5.66, 15.59], [7.12, 5.63, 15.42], [11.9, 3.56, 16.24], [2.44, 3.54, 16.22], [8.74, 3.53, 16.16], [5.57, 3.52, 16.17], [0.92, 1.44, 16.99], [10.28, 1.41, 16.91], [4.03, 1.41, 16.85], [7.15, 1.39, 16.82], [11.86, 6.34, 17.66], [2.46, 6.36, 17.62], [8.73, 6.34, 17.55], [5.6, 6.36, 17.57], [0.86, 4.24, 18.34], [10.28, 4.23, 18.29], [4.02, 4.22, 18.31], [7.15, 4.22, 18.27], [11.86, 2.12, 19.01], [2.45, 2.13, 19.02], [8.7, 2.12, 18.97], [5.58, 2.12, 18.96], [0.84, 0.01, 19.71], [10.26, 7.05, 19.68], [4.01, 0.01, 19.7], [7.13, 7.05, 19.68], [11.85, 4.94, 20.4], [2.42, 4.95, 20.41], [8.69, 4.94, 20.39], [5.57, 4.94, 20.4], [0.82, 2.84, 21.07], [10.25, 2.84, 21.06], [3.98, 2.84, 21.09], [7.12, 2.84, 21.08], [11.83, 0.7, 21.77], [2.4, 0.7, 21.79], [8.67, 0.7, 21.79], [5.55, 0.7, 21.8], [0.81, 5.66, 22.5], [10.24, 5.66, 22.5], [3.97, 5.67, 22.52], [7.1, 5.67, 22.53], [11.83, 3.52, 23.13], [2.36, 3.53, 23.15], [8.69, 3.53, 23.16], [5.52, 3.53, 23.18], [0.79, 1.38, 23.74], [10.26, 1.39, 23.76], [3.9, 1.41, 23.84], [7.11, 1.42, 23.92], [9.73, 5.03, 12.75], [11.02, 7.28, 13.09]]}, "notes_on_the_results": {"doubts": ["For Nb in place of Mo, with one Mo vacancy, at the boundary: its highest hop along [001] moves 6 atoms at once, by 8.5 Å in all, in a cell only 7.0 Å wide, so its barrier may depend on that width.", "For Nb as an interstitial, or on a site beside an interstitial Mo atom, at the boundary: its highest hop along [1-20] moves 4 atoms at once, by 9.1 Å in all, in a cell only 7.0 Å wide, so its barrier may depend on that width."]}, "run_times": ["search for forms and paths on the learned potential PET-MAD, 30 runs (127 to 147 atoms): 2 to 3,672 s each on 8 vCPUs (AMD EPYC, AMD EPYC 9755, Intel Xeon).", "search for forms and paths on the learned potential PET-MAD, 2 runs (145 to 147 atoms): 3,907 to 5,571 s each on 16 vCPUs (AMD EPYC, Intel Xeon).", "r²SCAN relaxations of forms, paths and saddles in the DFT code, 134 runs (127 to 147 atoms): 227 to 14,883 s each on 8 vCPUs (AMD EPYC, AMD EPYC 9755, Intel Xeon, Intel Xeon 6975P-C).", "r²SCAN single point, with a search for lower electronic states, in the DFT code, 27 runs (127 to 147 atoms): 33 to 60 s each on one H100.", "PBEsol stresses of the perfect crystal, for its lattice, in the DFT code (1 atoms): 5 s on 16 vCPUs (AMD EPYC).", "PBEsol single point, with a search for lower electronic states, in the DFT code, 15 runs (127 to 147 atoms): 22 to 34 s each on one H100.", "RPBE stresses of the perfect crystal, for its lattice, in the DFT code (1 atoms): 4 s on 16 vCPUs (AMD EPYC).", "RPBE single point, with a search for lower electronic states, in the DFT code, 15 runs (127 to 147 atoms): 16 to 30 s each on one H100.", "r²SCAN single point, with a search for lower electronic states, in the DFT code (146 atoms): 46 s on one H200.", "PBEsol single point, with a search for lower electronic states, in the DFT code (146 atoms): 21 s on one H200.", "RPBE single point, with a search for lower electronic states, in the DFT code (146 atoms): 22 s on one H200.", "r²SCAN single point, with a search for lower electronic states, in the DFT code (128 atoms): 265 s on 16 vCPUs (AMD EPYC).", "PBEsol single point, with a search for lower electronic states, in the DFT code (128 atoms): 143 s on 16 vCPUs (AMD EPYC).", "RPBE single point, with a search for lower electronic states, in the DFT code (128 atoms): 108 s on 16 vCPUs (AMD EPYC)."]}